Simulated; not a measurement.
{"formula": "Au8ZnGa2", "space_group": "P-1", "property": "band gap", "method": {"name": "HSE06, without phonons or spin–orbit coupling", "program": "dft", "known_error": "In our tests HSE06 closed several narrow gaps, of up to 0.3 eV, and an optical one of 0.75 eV. A zero can also be false where the real crystal has a lower symmetry."}, "structure": {"cell": {"a": 4.762, "b": 6.195, "c": 7.389, "alpha": 109.41, "beta": 106.88, "gamma": 96.66}, "sites": [["Au", "2i", 0.1768, 0.9632, 0.375], ["Au", "2i", 0.2139, 0.4383, 0.3342], ["Au", "2i", 0.2867, 0.6522, 0.0417], ["Au", "2i", 0.3774, 0.8682, 0.7675], ["Zn", "1a", 0, 0, 0], ["Ga", "2i", 0.2651, 0.3741, 0.6793]], "relaxed_in": "r²SCAN", "starting_structure": "a calculated one from the Alexandria database"}, "values": {"band_gap_eV": 0.0, "band_gap_with_spin_orbit_eV": null}, "ground_state": {"method": "r²SCAN", "program": "dft", "energy_above_hull_meV_per_atom": 12, "band_gap_eV": 0.0, "band_gap_with_spin_orbit_eV": 0.0, "magnetic_order": "none"}, "notes_on_the_results": {"notes": ["HSE06 with spin–orbit coupling wasn't run, since so plain a metal would have no gap with it either."]}, "run_times": {"this_property": ["HSE06 single point with band energies (11 atoms, 96 k-points, bands at 13 k-points): 52 s on 16 vCPUs (AMD EPYC)."]}}